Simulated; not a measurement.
{"formula": "BiNb3O9", "space_group": "P2_1/m", "property": "point defect", "of": {"defect": "Bi vacancy"}, "method": {"name": "r²SCAN supercell at one k-point, searched from several starting structures in PBEsol, corrected for its size, and set against HSE06's band edges", "program": "VASP 6.6.1, with our DFT code for the band edges and the permittivity, and pydefect 0.10.1 for the correction", "known_error": "This sort of defect wasn't checked systematically, but donors' levels deeper than 0.1 eV were 0.4 eV from measured ones on average, and anion vacancies' 0.6 eV; formation energies were 0.5 eV off for Schottky and Frenkel pairs, nearly all in halides, and a like calculation of neutral oxygen vacancies was 0.8 eV off."}, "notes": ["Charges from +1 to −3 were calculated, in a supercell of 104 atoms whose images lie 11.2 Å apart. There, at one mean-value k-point, away from Γ, VASP relaxed 50 defect structures with PBEsol, and then, with r²SCAN, the best at each charge that the defect held. A relaxation stops, often at its first step in the second functional, once it is predicted to gain under 4 meV more in the first or 8 meV in the second, and that gain is counted. One that runs out of steps may have up to 50 meV left. The size correction (after Kumagai and Oba) uses a static permittivity taken as 90 to over 200 by axis. In our DFT code's perturbation theory with r²SCAN a polar vibration is imaginary, at 220i cm⁻¹, so the crystal has no static permittivity of its own, and that vibration is taken as real and very soft.", "The band edges are HSE06's, by our DFT code, 3.4 eV apart. Aligned by the mean electrostatic potential, HSE06's valence-band top lies 0.52 eV below r²SCAN's, and its conduction-band bottom 0.31 eV above r²SCAN's, whose gap is 2.60 eV with the supercell's settings. These values leave out spin–orbit coupling, which narrows the ground state's gap by 0.05 eV. Unless it is said below, a deep level stays put while those edges move, so its depth changes by that edge's shift.", "Each charge's spin was chosen at a k-point that splits degenerate levels, and in PBEsol unless another came close there, so a higher one may be the true one. Only the nearest neighbours are listed, so longer bonds may be left out."], "caution": "Some of these results are doubtful; see the notes after them.", "values": {"stable_charges": null, "transition_levels": null, "formation_energy_with_fermi_level_at_valence_band_top_eV": null, "formation_energy_with_fermi_level_in_mid_gap_eV": null}, "structure": {"cell": {"a": 5.379, "b": 7.533, "c": 8.259, "beta": 92.17}, "sites": [["Bi", "2e", 0.0384, 0.25, 0.4396], ["Nb", "2a", 0, 0, 0], ["Nb", "4f", 0.4756, 0.0073, 0.701], ["O", "2e", 0.0887, 0.25, 0.9833], ["O", "2e", 0.3471, 0.25, 0.6593], ["O", "2e", 0.4348, 0.25, 0.3108], ["O", "4f", 0.1556, 0.5569, 0.7885], ["O", "4f", 0.2651, 0.5386, 0.4662], ["O", "4f", 0.3201, 0.552, 0.1214]], "relaxed_in": "r²SCAN", "starting_structure": "a calculated one from the Alexandria database"}, "ground_state": {"method": "r²SCAN", "program": "our DFT code", "energy_above_hull_meV_per_atom": 13, "magnetic_order": "none"}, "notes_on_the_results": {"notes": ["By its imaginary polar vibration the perfect crystal would distort at 0 K, and these numbers are for the undistorted form.", "In our DFT code's perturbation theory with r²SCAN a polar vibration at Γ is imaginary, at 220i cm⁻¹, so the crystal would distort, unless zero-point motion or heat holds it. The numbers below are for its undistorted form, and may include some of that distortion's gain. Any correction for the cell's size uses a stand-in for its permittivity. So they are printed only as calculated, and, whatever is said below, none counts as a value.", "The defect's levels aren't settled, since the perfect crystal itself gains by the distortion that the defect sets off.", "What follows is what came out all the same, and none of it is settled. Started from the distortion around one of the defect's states, the perfect supercell falls by 0.26 eV in PBEsol, and each state's energy may hold a gain of that kind. As the Fermi level rises through the gap, the defect's charge goes from +1 to −3. (+1/−3) isn't settled: at a charge of −1, a further hole may well be held like the one before it, but this method can't show by how much. The charge of +1 may not be stable at all, since the state at a charge of −1 may lie lower.", "At a charge of −3, its 8 nearest O (at first 2.41 to 2.57 Å away) move about 0.15 Å outwards. At a charge of +1, with two unpaired electrons and 95% of the atoms' spin on two O, one O atom nearby moves 1.2 Å towards the site, and then has 1 O at 1.22 Å, while one other O atom moves 1.1 Å towards the site.", "Formation energy, not settled: 1.45 eV with the Fermi level in mid-gap (3.11 eV at the valence-band top and −3.71 eV at the conduction-band bottom), under the conditions of growth that favour the defect most, with a chemical potential, counted from the element at 0 K, of −2.06 eV for Bi, in equilibrium with O₂ gas at 1000 K and 1 bar, solid Nb₂O₅ from the Materials Project and solid BiNbO₄ from the Materials Project. Under the conditions that favour it least, it costs 2.06 eV more. Where the energy is below zero, the defect would form until it had moved the Fermi level. These energies put the crystal 13 meV per atom above its competing phases of other formulas, which is within the functional's error, so it is taken as level with them, which narrows the chemical potentials' range or fixes them.", "At a charge of +1 the defect can capture an electron from the conduction-band bottom, which frees 2.36 eV. Its luminescence isn't settled, since its levels aren't, so these numbers are only for information. The atoms then move, by 7.4 amu^½ Å in mass-weighted distance, and give 1.89 eV to phonons, so the emission peaks at 0.47 eV. Of that relaxation, 0.26 eV is the correction for the cell's size, mostly for the ions' polarisation beyond it. The motion and its forces are only those within the cell. By the forces that set off that motion, the phonons' mean energy is 54 meV, and so the Huang–Rhys factor is 35. That makes the band 0.75 eV wide at half its height in the cold, and 0.85 eV at 300 K. The two states' parabolas cross 0.03 eV up, which is the classical barrier to capture without light. Any error in HSE06's gap passes into these energies. This capture is at the level (+1/0), 1.07 eV above the valence-band top and 2.36 eV below the conduction-band bottom. That isn't among the levels above, since the state at a charge of 0 misses being stable by 0.20 eV where it comes nearest. In that state, with one unpaired electron and 89% of the atoms' spin on two O, its 8 nearest O (at first 2.41 to 2.57 Å away) move by up to 0.2 Å outwards and 0.4 Å inwards, and two O have formed a bond of 1.33 Å.", "At a charge of +1 at least one starting structure didn't settle, or rearranged the whole cell, and is left out. At a charge of −1 or above, the vacancy's holes can bond the anions around it in many ways. So further starting structures brought those anions together, or moved one towards the empty site. The most promising new structures, if any, were also relaxed in r²SCAN, and count where it finds them clearly lower. A still lower one isn't ruled out.", "These further numbers aren't settled. By r²SCAN's own states, at +1, 0, −1 and −3, without the trapped one, (+1/−3) lies 0.87 eV above the valence-band top.", "The remaining notes are on the crystal's structure and ground state.", "Without spin–orbit coupling, a wide gap in r²SCAN of an oxide of Bi is typically within about 10% of the measured edge of absorption."]}, "run_times": {"this_property": ["Our DFT code, HSE06 single point with band energies (26 atoms, 36 k-points, bands at 2 k-points): 2.6 min on 16 vCPUs (AMD EPYC).", "Our DFT code, r²SCAN single point with band energies (26 atoms, 72 k-points, bands at 4 k-points): 9 s on 16 vCPUs (AMD EPYC).", "Our DFT code, r²SCAN DFPT Γ-point phonons, permittivity and Born charges with their ground state (26 atoms, 48 k-points, further k-points of its own for the field's response): 95 s on 16 vCPUs (AMD EPYC).", "pydefect, finite-size charge corrections, 61 runs: 2 to 8 s each on 4 vCPUs (AMD EPYC), summing to 3.7 min.", "Its runs, timed or not, include those on the perfect crystal, and any on an element, but not those behind its hull of competing phases."]}}